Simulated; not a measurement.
{"formula": "BaCo2Sn2O7", "space_group": "C2/m", "property": "Bader charges", "method": {"name": "r²SCAN+U (U = 2.3 eV on Co), with Bader's analysis of the density", "program": "our DFT code", "known_error": "In our tests on over 100 crystals, our DFT code's and VASP's mean charges of an element differed by 0.01 e in the median, and by about 0.3 e at most, in perchlorates, where our DFT code's match a calculation with all the electrons."}, "notes": ["Sites are numbered by element in the order of the structure's list, and are given only where an element's atoms differ by 0.05 e or more.", "A Bader charge is not an oxidation state: in a salt it's usually smaller, and in an alloy it also counts how the atoms share the space.", "Our own script averages the atoms' charges, and gives any maximum of the density on a bond between two like atoms of a non-metal or metalloid to those atoms.", "The values leave out spin–orbit coupling.", "The remaining notes are on the crystal's structure and ground state.", "In our tests on oxides, the gap in r²SCAN with a U missed measured ones by 0.5 eV on average, and was about as often too wide as too narrow.", "r²SCAN+U can choose the wrong magnetic order, or give one to a crystal that really has none.", "With a U, an order of the d orbitals can distort a crystal far more than it really does."], "values": {"mean_charges_e": {"Ba": 1.59, "Co": 1.38, "Sn": 2.58, "O": -1.36}, "charges_of_unlike_sites_e": {"O1": -1.39, "O2": -1.33, "O3": -1.36}, "mean_basin_volumes_Å3": {"Ba": 22.2, "Co": 9.0, "Sn": 9.5, "O": 12.8}}, "structure": {"cell": {"a": 5.888, "b": 5.899, "c": 9.079, "beta": 108.89}, "sites": [["Ba", "2a", 0, 0, 0], ["Co", "4h", 0, 0.2476, 0.5], ["Sn", "4i", 0.3827, 0, 0.7651], ["O", "2b", 0, 0.5, 0], ["O", "4i", 0.2668, 0, 0.5269], ["O", "8j", 0.1266, 0.2485, 0.7565]], "relaxed_in": "r²SCAN+U (U = 2.3 eV on Co)", "starting_structure": "a calculated one from the Alexandria database"}, "ground_state": {"method": "r²SCAN+U", "program": "our DFT code", "energy_above_hull_meV_per_atom": 49, "magnetic_order": "antiferromagnetic"}, "notes_on_the_results": {"notes": ["The remaining notes are on the crystal's structure and ground state.", "The crystal's structure is within 0.1 Å of space group I4/mmm.", "The crystal's relaxation began in space group I4/mmm with 12 atoms in the primitive cell, and didn't keep that symmetry."]}, "run_times": {"this_property": ["Our DFT code, r²SCAN+U single point with Bader charges (24 atoms, 144 k-points, spin-polarised): 68 s on 16 vCPUs (AMD EPYC)."]}}